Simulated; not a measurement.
{"formula": "Mg5Au4Ga", "space_group": "P4/mmm", "property": "Bader charges", "method": {"name": "r²SCAN, with Bader's analysis of the density", "program": "our DFT code", "known_error": "In our tests on over 100 crystals, our DFT code's and VASP's mean charges of an element differed by 0.01 e in the median, and by about 0.3 e at most, in perchlorates, where our DFT code's match a calculation with all the electrons."}, "notes": ["Sites are numbered by element in the order of the structure's list, and are given only where an element's atoms differ by 0.05 e or more.", "A Bader charge is not an oxidation state: in a salt it's usually smaller, and in an alloy it also counts how the atoms share the space.", "Our own script averages the atoms' charges, and gives any maximum of the density on a bond between two like atoms of a non-metal or metalloid to those atoms.", "Electrons between the atoms, as in an electride, count as an atom's unless the density has a maximum there.", "The values leave out spin–orbit coupling."], "values": {"mean_charges_e": {"Mg": 1.61, "Au": -1.69, "Ga": -1.29}, "charges_of_unlike_sites_e": {"Au1": -1.63, "Au2": -1.75}, "mean_basin_volumes_Å3": {"Mg": 5.8, "Au": 29.9, "Ga": 28.5}}, "structure": {"cell": {"a": 3.302, "c": 16.236}, "sites": [["Mg", "1a", 0, 0, 0], ["Mg", "2g", 0, 0, 0.1985], ["Mg", "2g", 0, 0, 0.3949], ["Au", "2h", 0.5, 0.5, 0.0997], ["Au", "2h", 0.5, 0.5, 0.2991], ["Ga", "1d", 0.5, 0.5, 0.5]], "relaxed_in": "r²SCAN", "starting_structure": "a calculated one from the Alexandria database"}, "ground_state": {"method": "r²SCAN", "program": "our DFT code", "energy_above_hull_meV_per_atom": 20, "magnetic_order": "none"}, "run_times": {"this_property": ["Our DFT code, r²SCAN single point with Bader charges (10 atoms, 484 k-points): 14 s on 4 vCPUs (AMD EPYC)."]}}